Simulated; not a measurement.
{"material": "amorphous SiO₂/largely crystalline HfO₂ with an oxide layer of 50% Ho and 50% Tl", "family": "dipole layers between amorphous silica and largely crystalline hafnia", "design": {"dopant": "Ho", "codopant": "Tl", "share": 50}, "added_cations_1e14_per_cm2": {"Ho": 3.63, "Tl": 3.63}, "method": "Learned potentials made this structure. NEP89 quenched the two films, and PET-MAD relaxed them, and then, with every mass set to 25 u, melted the middle of the stack at 5000 K, held it at 3200 K for 4.5 ps, cooled it to 1400 K in 9 ps and then to 100 K, and relaxed it. r²SCAN in our DFT code at 500 eV (PAW, Γ point, dipole correction) then relaxed it for up to 12 steps, towards 0.12 eV/Å. Atoms tagged 0 stayed where the potentials put them, and those tagged 2 moved as one body. The undoped stacks' and crystalline oxides' values were calculated beforehand in our DFT code, with the same PAW files. A threshold shift is the vacuum step of a blank, which is the same stack with a layer of HfO₂, less this stack's. The learned potential is poor for open 4f shells, so it melted Y in place of Ho, and only the DFT relaxation tells the two apart. There Ho is trivalent, with its 4f electrons held in the core, so their levels are left out of the gap.", "check_against_measurements": "This method missed its check: for six elements, differences between mean shifts were 0.32 V off, where 0.25 was allowed and predicting no change gives 0.44. That supports a large change's direction, and not its size. The other quantities are unchecked. No measured shift was compared for Ho. No measured shift was compared for Tl.", "limits": "There is no silicon channel, gate metal or fixed charge, and the layer was put at the interface by hand. The potentials have no explicit long-range electrostatics. PET-MAD's energies favour large dipoles more than r²SCAN's do, so it probably exaggerates differences between layers. The slab's free faces can set its gap. The melt's height is fixed by an assumed volume for each oxide, which the added thickness mostly repeats.", "note": "This is one small glass. Its step scatters from glass to glass by 0.6 to 1.2 V, depending on the layer, so only the mean of many is a prediction. A state's shares are as our DFT code divides it among the atoms, and another division would give other shares.", "caution": "Some of these results are doubtful; see the notes after them.", "zero_of_the_shifts": "The blank only adds HfO₂ to HfO₂, which should shift nothing, yet its vacuum step lies 0.26 ± 0.05 V from that of the stack with no layer, for an unknown cause. So the zero of these shifts is unsure by about that much, and those from the blank were mostly more negative than the measured ones.", "threshold_shift_of_all_cells_V": {"mean": -0.807, "standard_error": 0.076, "cells": 126, "mean_from_the_stack_with_no_layer": -0.536}, "r2SCAN": {"vacuum_step_hafnia_less_silica_eV": -0.573, "slab_gap_eV": 4.009, "highest_filled_state_shares": {"O": 0.71, "Si": 0.0, "Hf": 0.03, "Ho": 0.01, "Tl": 0.25}, "lowest_empty_state_shares": {"O": 0.4, "Si": 0.0, "Hf": 0.51, "Ho": 0.03, "Tl": 0.06}, "threshold_shift_V": -1.035, "largest_force_left_eV_per_angstrom": 0.767, "dopants": {"Ho": {"effective_coordination_number": 5.09, "oxygen_bond_angstrom": 2.221, "share_of_its_oxygens_on_Si": 0.29, "share_of_its_oxygens_on_Hf": 0.76}, "Tl": {"effective_coordination_number": 4.91, "oxygen_bond_angstrom": 2.769, "share_of_its_oxygens_on_Si": 0.48, "share_of_its_oxygens_on_Hf": 0.57}}, "Si_O_Si_bridges": 45, "oxygens_on_one_Si": 6, "O_O_bonds": 0}, "structure_from_the_learned_potentials": {"cell_angstrom": [10.5, 10.5, 29.0], "elements": "O O O Si O Si O Si O O O Si Si O Si O Si O O Si O O O Si Si O O O Si Si O Si O Si O Si O Si O Si O O Si O Si O O O O Si O O O O O O O O O O Si O Si O Si O O O O O Si O Hf Hf O Hf O O O O O O Hf O Hf Hf O Hf O Hf O O O O O Hf Hf Hf O O Hf O Hf O O O O Hf Hf O O O Hf O O O Hf O O Hf O O O Hf O O O O O O Hf O Hf O O O Hf O O Hf O O Hf O O Ho O Ho Ho O O O O Tl O Ho Tl Tl Tl O", "tags": "1110100110100011111010010000001110010101011001001011010100111100100011102221121221221211112211121112121211212121221211222122212121112122121212211111111111111111", "positions_angstrom": [[2.512, 6.307, 9.989], [6.448, 2.498, 10.97], [4.603, 0.748, 9.879], [3.048, 6.274, 8.447], [6.443, 4.796, 12.304], [3.704, 4.766, 5.981], [3.866, 1.414, 7.492], [4.925, 2.18, 10.606], [8.316, 0.727, 12.233], [5.513, 8.206, 5.367], [6.125, 6.81, 10.319], [8.765, 9.824, 6.299], [5.03, 0.634, 8.309], [2.208, 0.648, 5.543], [9.927, 8.542, 11.083], [3.343, 9.11, 14.426], [5.678, 7.588, 8.91], [8.622, 7.748, 10.544], [8.61, 1.604, 9.768], [8.962, 6.721, 6.491], [3.188, 7.933, 12.032], [8.94, 5.704, 7.77], [10.147, 10.12, 5.455], [2.227, 7.747, 10.755], [7.987, 1.631, 8.286], [7.657, 6.452, 5.52], [0.04, 3.918, 8.928], [5.44, 9.821, 7.417], [5.764, 9.775, 5.81], [8.961, 4.293, 8.567], [9.534, 9.04, 12.592], [3.394, 7.666, 13.645], [1.278, 1.3, 9.16], [3.611, 1.467, 5.891], [2.461, 5.691, 5.378], [7.055, 8.097, 10.766], [8.666, 0.412, 7.489], [8.966, 1.862, 11.329], [1.766, 6.825, 7.625], [1.118, 10.151, 9.153], [6.324, 6.992, 7.564], [7.932, 4.476, 9.844], [3.316, 3.768, 11.231], [6.371, 1.542, 8.359], [6.106, 6.777, 5.959], [7.756, 10.011, 14.475], [8.414, 3.063, 7.637], [5.112, 5.533, 5.555], [10.279, 9.73, 10.016], [1.471, 6.856, 6.016], [6.419, 8.962, 9.499], [6.944, 8.916, 12.166], [4.819, 0.511, 5.215], [0.681, 7.55, 11.257], [8.879, 8.308, 6.896], [8.563, 3.286, 11.993], [3.632, 4.993, 7.602], [3.628, 3.132, 5.569], [2.23, 9.148, 9.86], [0.066, 2.054, 11.232], [8.117, 9.796, 12.947], [4.354, 3.583, 9.948], [1.202, 9.896, 5.961], [1.726, 8.403, 5.482], [7.253, 3.935, 11.26], [1.096, 9.805, 7.566], [4.09, 7.516, 8.645], [7.354, 10.024, 5.483], [3.916, 2.321, 11.918], [1.871, 3.601, 10.572], [0.758, 2.69, 9.879], [10.402, 6.494, 5.749], [4.165, 9.362, 23.351], [9.422, 9.358, 23.363], [5.312, 0.61, 23.785], [2.796, 9.601, 19.653], [1.96, 4.052, 20.167], [0.385, 2.358, 21.967], [2.148, 1.791, 17.75], [5.637, 5.861, 21.966], [5.308, 4.112, 23.78], [5.3, 4.082, 16.209], [4.161, 5.859, 23.351], [8.168, 2.358, 21.78], [2.849, 2.357, 19.653], [1.503, 0.61, 22.249], [4.056, 9.416, 18.098], [8.278, 6.067, 19.686], [9.797, 2.743, 18.475], [6.132, 4.141, 18.022], [0.388, 9.359, 21.968], [8.163, 5.861, 21.78], [1.571, 0.729, 20.112], [7.406, 4.084, 20.027], [4.521, 2.827, 18.585], [1.497, 7.608, 22.245], [2.006, 5.631, 15.992], [0.338, 0.898, 18.13], [4.111, 0.663, 19.928], [2.871, 0.614, 23.724], [3.59, 2.95, 16.57], [0.065, 7.604, 23.778], [0.206, 7.641, 18.582], [5.307, 7.61, 23.782], [6.991, 2.16, 18.101], [6.887, 0.571, 20.154], [8.126, 0.61, 23.742], [5.369, 0.657, 18.313], [4.162, 2.359, 23.353], [2.573, 4.431, 17.568], [2.91, 5.856, 21.762], [9.466, 7.718, 20.192], [1.499, 4.108, 22.246], [2.916, 9.37, 21.763], [9.033, 8.474, 17.87], [5.643, 9.362, 21.972], [8.221, 2.119, 19.704], [8.341, 3.059, 15.934], [2.868, 4.111, 23.719], [9.419, 2.355, 23.363], [0.382, 5.856, 21.963], [6.937, 7.595, 20.018], [8.122, 7.61, 23.736], [6.753, 4.11, 22.262], [0.064, 4.106, 23.781], [7.77, 5.333, 17.699], [2.915, 2.357, 21.762], [3.3, 6.883, 17.101], [2.868, 7.612, 23.714], [9.377, 0.401, 19.49], [8.055, 9.271, 19.488], [10.066, 5.701, 18.669], [9.417, 5.856, 23.362], [6.921, 9.989, 17.804], [8.121, 4.109, 23.736], [8.171, 9.367, 21.781], [9.399, 4.194, 17.07], [0.069, 0.607, 23.783], [1.939, 7.664, 19.934], [6.757, 0.611, 22.266], [5.19, 5.541, 18.953], [5.642, 2.36, 21.972], [6.752, 7.611, 22.263], [9.986, 0.55, 16.468], [1.303, 9.523, 18.196], [4.908, 4.834, 13.842], [0.185, 4.845, 15.767], [3.126, 5.771, 19.276], [2.58, 8.777, 16.457], [0.836, 7.345, 16.661], [2.181, 6.795, 14.31], [4.779, 6.92, 14.008], [4.729, 1.197, 16.453], [9.128, 7.643, 15.47], [2.974, 4.009, 14.99], [7.934, 0.954, 16.169], [5.806, 7.465, 16.889], [0.472, 4.871, 12.915], [4.908, 0.34, 13.795], [3.367, 4.894, 12.316]]}, "structure_after_r2SCAN": {"cell_angstrom": [10.5, 10.5, 29.0], "elements": "O O O Si O Si O Si O O O Si Si O Si O Si O O Si O O O Si Si O O O Si Si O Si O Si O Si O Si O Si O O Si O Si O O O O Si O O O O O O O O O O Si O Si O Si O O O O O Si O Hf Hf O Hf O O O O O O Hf O Hf Hf O Hf O Hf O O O O O Hf Hf Hf O O Hf O Hf O O O O Hf Hf O O O Hf O O O Hf O O Hf O O O Hf O O O O O O Hf O Hf O O O Hf O O Hf O O Hf O O Ho O Ho Ho O O O O Tl O Ho Tl Tl Tl O", "tags": "1110100110100011111010010000001110010101011001001011010100111100100011102221121221221211112211121112121211212121221211222122212121112122121212211111111111111111", "positions_angstrom": [[2.515, 6.315, 9.979], [6.486, 2.435, 11.001], [4.613, 0.729, 9.877], [3.048, 6.274, 8.447], [6.466, 4.766, 12.278], [3.704, 4.766, 5.981], [3.866, 1.414, 7.492], [4.962, 2.157, 10.606], [8.452, 0.711, 12.217], [5.513, 8.206, 5.367], [6.152, 6.813, 10.308], [8.765, 9.824, 6.299], [5.03, 0.634, 8.309], [2.208, 0.648, 5.543], [9.971, 8.524, 11.061], [3.614, 9.328, 14.256], [5.683, 7.584, 8.91], [8.678, 7.721, 10.499], [8.648, 1.607, 9.756], [8.962, 6.721, 6.491], [3.282, 7.997, 11.95], [8.94, 5.704, 7.77], [10.147, 10.12, 5.455], [2.279, 7.775, 10.724], [7.987, 1.631, 8.286], [7.657, 6.452, 5.52], [0.04, 3.918, 8.928], [5.44, 9.821, 7.417], [5.764, 9.775, 5.81], [8.961, 4.293, 8.567], [9.585, 8.99, 12.575], [3.705, 7.868, 13.531], [1.295, 1.305, 9.125], [3.611, 1.467, 5.891], [2.461, 5.691, 5.378], [7.11, 8.094, 10.711], [8.666, 0.412, 7.489], [9.046, 1.86, 11.306], [1.766, 6.825, 7.625], [1.136, 10.16, 9.144], [6.324, 6.992, 7.564], [7.936, 4.451, 9.842], [3.389, 3.802, 11.153], [6.371, 1.542, 8.359], [6.106, 6.777, 5.959], [7.785, 9.966, 14.405], [8.414, 3.063, 7.637], [5.112, 5.533, 5.555], [10.31, 9.735, 10.016], [1.471, 6.856, 6.016], [6.466, 8.952, 9.448], [7.007, 8.952, 12.077], [4.819, 0.511, 5.215], [0.745, 7.566, 11.246], [8.879, 8.308, 6.896], [8.606, 3.271, 11.977], [3.632, 4.993, 7.602], [3.628, 3.132, 5.569], [2.264, 9.171, 9.825], [0.142, 2.108, 11.206], [8.181, 9.778, 12.888], [4.469, 3.571, 9.909], [1.202, 9.896, 5.961], [1.726, 8.403, 5.482], [7.273, 3.89, 11.258], [1.096, 9.805, 7.566], [4.09, 7.516, 8.645], [7.354, 10.024, 5.483], [3.904, 2.347, 11.867], [1.971, 3.623, 10.433], [0.813, 2.709, 9.833], [10.402, 6.494, 5.749], [4.115, 9.384, 23.025], [9.372, 9.379, 23.038], [5.262, 0.631, 23.459], [2.72, 9.582, 19.286], [1.828, 4.026, 19.851], [0.336, 2.379, 21.641], [2.078, 1.917, 17.447], [5.588, 5.883, 21.64], [5.258, 4.134, 23.455], [5.223, 4.214, 15.985], [4.111, 5.88, 23.025], [8.118, 2.379, 21.454], [2.798, 2.366, 19.361], [1.453, 0.631, 21.923], [3.939, 9.473, 17.676], [8.342, 6.142, 19.37], [9.68, 2.791, 18.134], [5.996, 4.261, 17.851], [0.339, 9.381, 21.642], [8.113, 5.883, 21.454], [1.513, 0.735, 19.772], [7.281, 4.122, 19.714], [4.452, 2.89, 18.321], [1.448, 7.63, 21.919], [1.81, 5.747, 15.82], [0.304, 0.985, 17.837], [4.042, 0.652, 19.577], [2.822, 0.636, 23.398], [3.497, 3.097, 16.283], [0.015, 7.625, 23.453], [0.21, 7.683, 18.075], [5.258, 7.631, 23.456], [6.899, 2.214, 17.769], [6.825, 0.601, 19.828], [8.076, 0.631, 23.416], [5.277, 0.709, 17.962], [4.112, 2.38, 23.027], [2.498, 4.538, 17.291], [2.861, 5.877, 21.436], [9.494, 7.78, 19.775], [1.449, 4.129, 21.92], [2.867, 9.392, 21.438], [8.903, 8.445, 17.512], [5.593, 9.384, 21.646], [8.114, 2.153, 19.374], [8.266, 3.058, 15.575], [2.818, 4.132, 23.394], [9.37, 2.377, 23.037], [0.333, 5.878, 21.637], [6.927, 7.598, 19.682], [8.073, 7.632, 23.411], [6.703, 4.132, 21.936], [0.015, 4.128, 23.455], [7.688, 5.368, 17.446], [2.865, 2.379, 21.437], [2.493, 7.086, 17.335], [2.819, 7.633, 23.388], [9.287, 0.448, 19.106], [8.024, 9.296, 19.151], [10.094, 5.745, 18.239], [9.367, 5.877, 23.036], [6.828, 10.028, 17.488], [8.072, 4.13, 23.41], [8.122, 9.389, 21.455], [9.257, 4.212, 16.721], [0.019, 0.628, 23.458], [1.79, 7.74, 19.712], [6.707, 0.632, 21.94], [4.957, 5.661, 18.653], [5.592, 2.381, 21.647], [6.702, 7.632, 21.937], [10.069, 0.645, 16.125], [1.221, 9.583, 17.825], [4.929, 4.997, 13.761], [0.097, 4.84, 15.443], [2.89, 5.82, 19.092], [2.354, 8.854, 16.01], [0.481, 7.56, 15.984], [2.579, 7.058, 14.428], [5.078, 7.089, 13.758], [4.589, 1.327, 16.151], [8.615, 7.4, 15.223], [2.87, 4.196, 14.751], [8.006, 0.965, 15.974], [5.63, 7.642, 16.827], [0.429, 4.807, 12.757], [5.16, 0.567, 13.755], [3.454, 4.971, 12.186]]}, "notes_on_the_results": {"known_limit": "Where our DFT code holds a lanthanide's 4f shell in the core, it uses pslibrary's PAW files with an added f projector. That projector was set by agreement with VASP, so a repeat in VASP isn't wholly independent. "}, "run_times": ["melt and quench of 2 cells with the learned potential PET-MAD, 64 runs (160 atoms): 2,707 to 10,926 s each on 4 vCPUs (AMD EPYC, Intel Xeon).", "r²SCAN relaxation in our DFT code, 126 runs (160 atoms): 123 to 1,698 s each on 16 vCPUs (AMD EPYC, Intel Xeon).", "HSE06 single point in our DFT code, 4 runs (160 atoms): 469 to 783 s each on 16 vCPUs (AMD EPYC, Intel Xeon)."]}